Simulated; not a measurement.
{"formula": "Na2NiFeF7", "space_group": "Imma", "property": "a calculation that gave no result", "of": {"calculation": "magnetocrystalline anisotropy", "settings": {"functional": "r2SCAN", "self-consistent": false}}, "method": {"name": "magnetocrystalline anisotropy, for the crystal as relaxed in r²SCAN+U (U = 2.4 eV on Ni and 2.5 eV on Fe)", "program": "dft"}, "notes": ["The remaining notes are on the crystal's structure and ground state.", "In our tests on five chlorides and bromides, the gap in r²SCAN with a U was up to 1.5 eV too narrow. We have tested no fluoride, whose gap may be several eV too narrow.", "r²SCAN+U can choose the wrong magnetic order, or give one to a crystal that really has none."], "structure": {"cell": {"a": 7.198, "b": 10.289, "c": 7.44}, "sites": [["Na", "4a", 0, 0, 0], ["Na", "4c", 0.25, 0.25, 0.25], ["Ni", "4d", 0.25, 0.25, 0.75], ["Fe", "4b", 0, 0, 0.5], ["F", "4e", 0, 0.25, 0.8537], ["F", "8h", 0, 0.0918, 0.2688], ["F", "16j", 0.1998, 0.1161, 0.5638]], "relaxed_in": "r²SCAN+U (U = 2.4 eV on Ni and 2.5 eV on Fe)", "starting_structure": "a calculated one from the Materials Project"}, "ground_state": {"method": "r²SCAN+U", "program": "dft", "energy_above_hull_meV_per_atom": 2, "magnetic_order": "ferrimagnetic"}, "notes_on_the_results": {"notes": ["The anisotropy is not settled, since the spins' response to spin–orbit coupling comes out unstable. An unstable response may be the method's fault, or the calculated collinear order may be no minimum."]}, "run_times": {"this_calculation": ["r²SCAN single point with force-theorem magnetic anisotropy, stopped by an error, 3 runs (22 atoms, 45 k-points, spin-polarised): 35 to 63 s each on 16 vCPUs (AMD EPYC), summing to 2.4 min."]}}